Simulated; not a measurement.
{"formula": "CoPdAs4", "space_group": "P2/m", "property": "optical response and colour of a metal", "method": {"name": "r²SCAN", "program": "dft", "known_error": "In our tests on 21 metals, its reflectance near 633 nm missed the measured one by 4 percentage points in the median, but by 19 to 28 in copper, TiN and AuAl₂, and in an earlier test by 38 in VN."}, "notes": ["The spectrum is that of independent particles, without local fields or spin–orbit coupling. The free electrons' damping isn't calculated, but taken as 0.1 eV. The transitions between bands are smeared by 0.1 eV, and their lifetimes, which would smooth peaks and dips, are left out.", "A reflectance is a flat surface's at normal incidence, and the colour is that of its mirror reflection in daylight. They and ε are means over polarisations. The film is free-standing and has that mean ε, and the sunlight is AM1.5G. The sphere is far smaller than the wavelength, and a value for a range is a mean over photon energy.", "The lowest plasmon is taken as the first energy at which ε₁ rises through zero with an ε₂ under 2, or under 5 if that zero is sharp. The strongest peak of energy loss can lie far higher. Over 8 eV ε₁ often grazes zero, so the plasmon can be many eV wide, and another zero could have counted. Its energy hasn't been tested against measurement.", "The remaining notes are on the crystal's structure and ground state.", "r²SCAN puts the magnetic metals Cr, Fe and Co too low in energy beside many of their compounds, so one that has been made can seem unstable, most of all where that element is among its competing phases."], "values": {"unscreened_plasma_energy_of_free_electrons_eV": 3.3, "least_unscreened_plasma_energy_over_polarisations_eV": 2.35, "polarisation_of_plasmon_and_onset": "in the direction in which the crystal conducts best", "lowest_plasmon_eV": 20.51, "interband_onset_eV": null, "reflectance_percent": {"450 nm": 54, "550 nm": 57, "633 nm": 52, "650 nm": 52}, "permittivity_at_633_nm": {"ε1": 16, "ε2": 24}, "interband_ε2": {"0.5 eV": 20, "0.75 eV": 14, "1 eV": 16, "1.25 eV": 22, "1.5 eV": 24, "2 eV": 25, "3 eV": 22, "5 eV": 9.8}, "colour_CIELAB": {"L*": 79, "a*": -3, "b*": 1, "C*": 4}, "sunlight_absorbed_by_an_opaque_piece_percent": 47, "daylight_through_a_10_nm_film_percent": 14, "width_of_hyperbolic_range_eV": 0.0, "absorption_of_a_small_sphere_in_water_um2_per_um3": {"400 to 700 nm": 9.0, "700 to 1350 nm": 3.4}, "mean_interband_ε2_from_800_to_2500_nm": 18}, "structure": {"cell": {"a": 4.957, "b": 3.472, "c": 5.942, "beta": 89.97}, "sites": [["Co", "1a", 0, 0, 0], ["Pd", "1h", 0.5, 0.5, 0.5], ["As", "2m", 0.1779, 0, 0.6422], ["As", "2n", 0.2939, 0.5, 0.1157]], "relaxed_in": "r²SCAN", "starting_structure": "a calculated one, made by putting other elements into a structure from the Materials Project or the Crystallography Open Database and relaxing it with the learned potential PET-OMat"}, "ground_state": {"method": "r²SCAN", "program": "dft", "energy_above_hull_meV_per_atom": 17, "magnetic_order": "none"}, "notes_on_the_results": {"notes": ["The free electrons' plasma energy is 3.30 eV (4.3 along b, 2.9 at 15° from a and 2.4 at 15° from c). The plasmon is given for light polarised in the direction in which the crystal conducts best. That polarisation's ε₁ first rises through zero at 0.82 eV, but with an ε₂ of 15 that is too damped to count as a plasmon. The lowest zero that is sharp, or has little loss, is the plasmon at 20.51 eV.", "Up to 8 eV, the mean ε₂ of the transitions between bands has a local peak of 31 at 2.3 eV. For light polarised in the direction in which the crystal conducts best, the ε₂ of the transitions between bands is already over 1 at 0.3 eV, the lowest energy that is looked at, so no onset is given. A clear window, in which it stays under 1 just above the plasmon, is looked for only where the plasmon lies under 5 eV.", "At 633 nm, depending on the polarisation, the reflectance runs from 50 to 54%, a contrast of 4 points.", "The absorption of a small sphere of it in water has no strong, clear peak between 0.5 and 5 eV, but rises to 58 μm² per μm³ by 5 eV. The sphere's plasmon needs ε₁ near −3.5 and a small ε₂.", "From 2.46 eV to 3.71 eV, ε₁ is negative for one polarisation and positive for another, and that is the widest of several such stretches. But to count as hyperbolic it has to be larger in size than ε₂ in both, and no such range is 0.05 eV wide. Within that stretch it comes nearest at 3.06 eV, where ε is −4.8 + 22i along b and 4.7 + 22i at 21° from c."]}, "run_times": {"this_property": ["r²SCAN single point with independent-particle optics (6 atoms, 540 k-points, 270-point k-mesh for the optics, 89 bands, k·p interpolation between the k-points): 58 s on 4 vCPUs (AMD EPYC)."]}}